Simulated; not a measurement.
{"formula": "La4NiPd3", "space_group": "Pmm2", "property": "relaxed structure and formation energy", "method": {"name": "r²SCAN", "program": "dft", "known_error": "On alloys and other crystals with few anions or none in our tests, it missed measured formation enthalpies by 0.05 eV per atom and volumes by 1.5% on average. Its competing phases and elements may have used any of our builds. Put on one zero, their energies agreed within 0.13 meV per atom in nine of ten, but about one magnetic run in fifty ended in another state."}, "notes": ["A learned potential took the relaxation's first steps, and DFT finished it. No distortion of lower symmetry was looked for, except any that an order of spins or orbitals brings, so the crystal may be unstable against one.", "The hull is built from a list of measured and predicted phases of these elements, in the same method. Most of those were relaxed by a learned potential and then loosely by DFT, which in a few left the potential's cell as it was.", "In our tests the cohesive energies of 22 transition metals missed by 0.4 eV per atom on average, and a compound carries its elements' errors in proportion.", "The states at the Fermi level are averaged over about 0.1 eV.", "A label such as La1 counts that element's sites, in the structure's order.", "The formation energy is relative to double hcp La, ferromagnetic fcc Ni and fcc Pd (ferromagnetic in r²SCAN, unlike the real metal; the moments lower that metal by about 10 meV per Pd atom).", "Our list of phases has no other structure of this formula, so none was compared."], "structure": {"cell": {"a": 3.944, "b": 4.613, "c": 10.956}, "sites": [["La", "1a", 0, 0, 0], ["La", "1b", 0, 0.5, 0.2784], ["La", "1c", 0.5, 0, 0.518], ["La", "1d", 0.5, 0.5, 0.7795], ["Ni", "1a", 0, 0, 0.7301], ["Pd", "1b", 0, 0.5, 0.5634], ["Pd", "1c", 0.5, 0, 0.2311], ["Pd", "1d", 0.5, 0.5, 0.0567]], "relaxed_in": "r²SCAN", "before_relaxation": {"source": "a calculated one from the Alexandria database", "space_group": "Pmm2", "cell": {"a": 3.956, "b": 4.628, "c": 11.038}, "sites": [["La", "1a", 0, 0, 0], ["La", "1b", 0, 0.5, 0.2781], ["La", "1c", 0.5, 0, 0.5157], ["La", "1d", 0.5, 0.5, 0.778], ["Ni", "1a", 0, 0, 0.728], ["Pd", "1b", 0, 0.5, 0.562], ["Pd", "1c", 0.5, 0, 0.2305], ["Pd", "1d", 0.5, 0.5, 0.0552]]}}, "values": {"formation_energy_eV_per_atom": -0.689, "energy_above_hull_meV_per_atom": 10, "cohesive_energy_eV_per_atom": 4.77, "band_gap_eV": 0.0, "states_at_fermi_level_per_eV_per_atom": 0.7, "unenhanced_sommerfeld_coefficient_mJ_per_K2_per_mol_of_atoms": 1.66, "density_g_per_cm3": 7.78, "volume_Å3_per_atom": 24.91, "magnetic_order": "none", "dimensions_of_bonding": 3, "is_polar": true, "nearest_neighbours_Å": {"Ni–Pd": 2.94, "La–Ni": 2.96, "Pd–Pd": 3.0, "La–Pd": 3.04}, "neighbours": {"La1": "1 Ni at 2.96 Å, 6 Pd (4 at 3.10 and 2 at 3.21 Å) and 8 La (2 at 3.82, 4 at 3.88 and 2 at 3.94 Å)", "La2": "7 Pd (4 at 3.08, 1 at 3.12 and 2 at 3.13 Å) and 8 La (2 at 3.82, 2 at 3.94 and 4 at 4.01 Å)", "La3": "2 Ni at 3.05 Å, 5 Pd (4 at 3.08 and 1 at 3.14 Å) and 8 La (2 at 3.68, 2 at 3.94 and 4 at 4.01 Å)", "La4": "3 Pd (1 at 3.04 and 2 at 3.08 Å), 4 Ni at 3.08 Å and 8 La (2 at 3.68, 4 at 3.88 and 2 at 3.94 Å)", "Ni": "2 Pd at 2.94 Å and 7 La (1 at 2.96, 2 at 3.05 and 4 at 3.08 Å)", "Pd1": "2 Ni at 2.94 Å and 7 La (6 at 3.08 and 1 at 3.12 Å)", "Pd2 and Pd3": "2 Pd at 3.00 Å and 7 La at 3.04 to 3.21 Å"}, "shortest_distances_of_other_pairs_Å": {"Ni–Ni": 3.94}, "lowest_mixture_of_other_formulas": [{"formula": "LaPd", "space_group": "Cmcm", "share_of_atoms": 0.75, "formation_energy_eV_per_atom": -0.844, "structure_is_from": "the Materials Project"}, {"formula": "LaNi", "space_group": "Cmcm", "share_of_atoms": 0.25, "formation_energy_eV_per_atom": -0.264, "structure_is_from": "the Materials Project"}], "energy_above_that_mixture_meV_per_atom": 10}, "notes_on_the_results": {"notes": ["The relaxed crystal is itself among the listed phases, one from Alexandria.", "No lower state came from starting with parallel or opposed spins."]}, "run_times": {"relaxation_and_ground_state": ["The learned potential PET-OMat, first guess at the structure, which DFT may not use (8 atoms): 9 s on 4 vCPUs (Intel Xeon).", "r²SCAN single point, 13 runs (8 atoms): from 20 s (168 k-points, light settings) to 44 s (432 k-points) on 4 vCPUs (AMD EPYC), summing to 7.4 min.", "r²SCAN relaxation (8 atoms, 192 k-points, 5 steps): 15 s on 16 vCPUs (AMD EPYC).", "r²SCAN single point with band energies (8 atoms, 240 k-points, bands at 225 k-points): 17 s on 16 vCPUs (AMD EPYC).", "Together these used 39 vCPU-minutes."]}}